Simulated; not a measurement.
{"step": "Si–H → bare Si + H in a nearby bond, in a cell of charge −1", "site": "a dangling bond on Si, backed by one Ge, one O and one Si", "place": "0.6 Å into the Si₀.₇₅Ge₀.₂₅ from interface 1, the upper (001) face of Si₀.₇₅Ge₀.₂₅ under SiO₂", "stack": "HfO₂/SiO₂ on Si₀.₇₅Ge₀.₂₅(001)", "series": ["H that leaves one passivated site, to end in a nearby bond (at H102, a dangling bond on Si, backed by one Ge, one O and one Si) in a stack of HfO₂/SiO₂ on Si₀.₇₅Ge₀.₂₅(001), by the charge", "the step X–H → bare X + H in a nearby bond, in a cell of charge −1 (X is the site's own atom), at the dangling bonds in a stack of HfO₂/SiO₂ on Si₀.₇₅Ge₀.₂₅(001)"], "model": "The clean cell has 289 atoms and is 10.9 × 10.9 Å in the plane. It repeats 16 Å of Si₀.₇₅Ge₀.₂₅, 6 Å of amorphous SiO₂, 10 Å of amorphous HfO₂ and 6 Å of amorphous SiO₂, with no vacuum. The cell is a periodic stack of 16 Å of Si₀.₇₅Ge₀.₂₅(001), at Si's r²SCAN lattice in the plane, and 10 Å of amorphous HfO₂, of about 9.5 g/cm³, with 6 Å of amorphous SiO₂ between them on each side. The alloy is ordered, and its outermost plane on each face is all Si. The channel's two faces have 24 Si–O and 4 Si–H bonds, and 2 Si–Si between their own atoms. The film has just enough oxygen to close every shell. The learned potentials NEP89 and PET-MAD melted the film and cooled it over about 160 ps, with restraints that kept the faces' chosen bonds, the layers and a small dipole, and kept it from crystallising. It was chosen from several such quenches for a clean gap and a weak field in the channel, in r²SCAN, as HfO₂/SiO₂ on Si(001), whose elements were then changed. r²SCAN made and undid 12 defects in it, to let it settle, and relaxed its atoms and its period. A real interface has many local structures, and this is only one model.", "method": "Plane-wave PAW DFT in our DFT code, with waves that fade out about a cutoff of 510 eV and end at 561, the one k-point (¼, ¼, ¼) and 0.01 eV of Gaussian smearing. A model of springs sketched routes for this step, with its possible partners and the sides from which they meet. A learned potential followed those, and proposed 4 routes. The meta-GGA r²SCAN took a single point at each one's top, and relaxed the ends of each, with all atoms free in a fixed lattice. It ran a climbing-image nudged elastic band of five inner images on 1 of them. The screened hybrid HSE06 then relaxed that route's ends and band again. The values in the double range-separated hybrid HISS are single points on HSE06's structures. A charge's periodic images are removed by this study's own solution of Komsa and Pasquarello's model for layered dielectrics. A band edge is the bulk's in the same functional, lined up by the potential in its layer. Every functional's start, top and end were solved with a search for lower electronic states. This is one step at one site of one model, and another mechanism can be lower. The energies have no vibrations, tunnelling or temperature.", "known_errors": "Against 10 measured activation energies of H₂'s reaction with dangling bonds and of the H's loss, with zero-point terms, HSE06 was 0.35 eV off on average (16% of their size). That missed our marks, but beat predicting no change between like cases. The others' mean misses were: HISS 0.36 eV (17%), r²SCAN 0.39 eV (18%). At the Si and Ge of a channel, its barriers counted from H₂ in the gas were on average 0.33 eV too low (21%), and its energies to free an H atom 0.48 eV too high (18%). Some of the measured barriers count from H₂ dissolved in the oxide, which could move that first error by 0.1 eV (6%) either way. Those are all in Si, SiGe, SiC or SiO₂, and no other material's, passivant's or step's energy was checked. This stack's HSE06 barrier for holes from amorphous HfO₂ into amorphous SiO₂, as a mean over its interfaces, is 0.54 eV (53%) under the median of 2 laboratories' measurements. In 162 cases drawn at random, a wider search from another seed found a top over 0.1 eV lower in r²SCAN for 11, by up to 1.05 eV (65% of its barrier). In 124 cases, VASP's r²SCAN barrier on the same structures differed by 0.01 eV on average (0.9%).", "notes": ["In HSE06 and r²SCAN H290 ends on Si88 alone, and not midway in a bond.", "In HSE06, HISS and r²SCAN the start has an electron in the stack's own bands, or on atoms further from the site. Its energy then may depend on this thin cell, so no barrier or reaction energy uses it."], "conventions": "The reaction energy is the end's less the start's. Each is this route's own local minimum, with the reactants or the products side by side, and their lowest form can lie well under it. Atoms keep their numbers in the clean stack, but for added ones and the site's own H, which follow those, and z runs across the layers. Each near atom is given in one periodic image, so a bond may cross the cell's edge. An IAO charge is an atom's charge in our DFT code's intrinsic atomic orbitals. This thin cell's gap is wider than the bulk's, so it can hold a carrier on atoms that it would leave in a thick layer.", "bonds_in_HSE06": {"broken": ["Ge80–Si88", "Si91–H290"], "formed": ["Si88–H290"]}, "reverse_barrier_eV": {"HSE06": 0.55, "HISS": 0.61, "r²SCAN": 0.5}, "eV over the neutral passivated site alone and an electron at the conduction edge of Si₀.₇₅Ge₀.₂₅": {"top": {"HSE06": 2.63, "HISS": 2.8, "r²SCAN": 2.59}, "end": {"HSE06": 2.09, "HISS": 2.19, "r²SCAN": 2.09}}, "paths": {"HSE06": {"distance_along_it_angstrom": [0.0, 0.58, 1.28, 1.98, 2.44, 2.97, 3.43], "uncorrected_energy_eV": [0.0, 0.14, 1.05, 2.11, 1.86, 1.62, 1.57], "lengths_angstrom": {"Si75–H290": [4.4, 3.99, 3.35, 2.88, 2.75, 2.82, 2.88], "Ge80–Si88": [2.41, 2.38, 2.36, 2.51, 2.68, 2.83, 2.92], "Si88–H290": [3.15, 2.92, 2.41, 1.83, 1.58, 1.54, 1.53], "Si91–H290": [1.48, 1.49, 1.58, 2.0, 2.41, 2.75, 2.88]}}, "r²SCAN": {"distance_along_it_angstrom": [0.0, 0.66, 1.34, 1.96, 2.4, 2.94, 3.37], "uncorrected_energy_eV": [0.0, 0.2, 1.21, 2.05, 1.83, 1.6, 1.56], "lengths_angstrom": {"Si75–H290": [4.4, 3.9, 3.3, 2.9, 2.77, 2.83, 2.89], "Ge80–Si88": [2.41, 2.37, 2.36, 2.52, 2.68, 2.85, 2.93], "Si88–H290": [3.15, 2.85, 2.35, 1.82, 1.59, 1.54, 1.53], "Si91–H290": [1.48, 1.49, 1.59, 2.0, 2.41, 2.76, 2.88]}}}, "hydrogen's_vibrations_in_r²SCAN": {"moving_atoms_with_all_others_held": ["H290"], "harmonic_modes_per_cm": {"start": [684, 801, 2187], "top": ["539i", 527, 1047], "end": [670, 772, 1945]}, "zero_point_energy_to_add_eV": {"barrier": {"H": -0.13, "D": -0.092}, "reverse_barrier": {"H": -0.112, "D": -0.08}, "reaction_energy": {"H": -0.018, "D": -0.013}}}, "rates": {"about": "Estimates as (kT/h) exp(−barrier/kT), with any zero-point term above, and with no entropy or tunnelling. They are for atoms that already lie as at that end, so the supply of a reactant isn't in them. A barrier under 0.15 eV has none, nor has a path with no top between its ends, or an end that is held or that lies over a dip. The isotope ratio is from the harmonic partition functions of the modes above. An error of 0.1 eV is a factor of 18 at 125 °C, and of 6 at 400 °C.", "reverse at 125 °C": {"log10_per_second": {"HSE06": 7.4, "HISS": 6.6, "r²SCAN": 8.0}, "spread_in_decades": 1.4, "rate_over_that_with_D_for_every_moving_H": 2.6}, "reverse at 400 °C": {"log10_per_second": {"HSE06": 9.9, "HISS": 9.4, "r²SCAN": 10.2}, "spread_in_decades": 0.8, "rate_over_that_with_D_for_every_moving_H": 1.9}}, "electrons_in_HSE06": {"gap of Si₀.₇₅Ge₀.₂₅, eV": 0.91, "start": {"iao_charges": {"H290": -0.11, "Si91": 0.68, "Si75": 0.01, "Si88": -0.14}, "hirshfeld_spins": {"Si50": 0.02, "Si33": 0.02, "Si39": 0.02, "Si41": 0.02}}, "top": {"iao_charges": {"H290": -0.24, "Si91": 0.48, "Si75": 0.0, "Si88": -0.04}, "hirshfeld_spins": {"Si91": 0.47, "Si88": 0.07}, "localised orbitals over the valence edge of Si₀.₇₅Ge₀.₂₅": [{"eV": 0.33, "spin": "down", "filling": 1.0, "largest_shares": {"H290": 0.16, "Ge80": 0.14, "Si88": 0.12, "Si91": 0.11}}, {"eV": 0.64, "spin": "up", "filling": 1.0, "largest_shares": {"Si91": 0.28, "H290": 0.15, "Ge81": 0.07, "Si75": 0.06}}]}, "end": {"iao_charges": {"H290": -0.18, "Si91": 0.53, "Si75": -0.01, "Si88": -0.02}, "hirshfeld_spins": {"Si91": 0.52}, "localised orbitals over the valence edge of Si₀.₇₅Ge₀.₂₅": [{"eV": -0.2, "spin": "up", "filling": 1.0, "largest_shares": {"Ge80": 0.17, "Si91": 0.11, "H290": 0.07, "Si88": 0.05}}, {"eV": 0.53, "spin": "up", "filling": 1.0, "largest_shares": {"Si91": 0.32, "Ge80": 0.1, "Si88": 0.06, "Ge81": 0.05}}]}}, "ends_in_HSE06": {"start": [{"atom": "H290", "bonds_angstrom": {"Si91": 1.479}}, {"atom": "Si91", "bonds_angstrom": {"H290": 1.479, "O97": 1.664, "Si88": 2.317, "Ge81": 2.337}, "bond_angles_degrees": [107.2, 108.0, 108.3, 109.9, 110.1, 113.3]}, {"atom": "Si75", "bonds_angstrom": {"Si83": 2.345, "Si67": 2.352, "Si88": 2.357, "Si72": 2.358}, "bond_angles_degrees": [106.8, 107.4, 108.6, 109.7, 111.3, 113.1]}, {"atom": "Si88", "bonds_angstrom": {"Si91": 2.317, "Si75": 2.357, "Si96": 2.362, "Ge80": 2.406}, "bond_angles_degrees": [100.1, 104.4, 106.7, 108.3, 113.8, 121.1]}], "end": [{"atom": "H290", "bonds_angstrom": {"Si88": 1.527}}, {"atom": "Si91", "bonds_angstrom": {"O97": 1.652, "Si88": 2.31, "Ge81": 2.344}, "bond_angles_degrees": [109.3, 113.9, 115.3]}, {"atom": "Si75", "bonds_angstrom": {"Si83": 2.345, "Si88": 2.346, "Si67": 2.347, "Si72": 2.354}, "bond_angles_degrees": [93.9, 107.4, 108.2, 111.2, 115.6, 118.3]}, {"atom": "Si88", "bonds_angstrom": {"H290": 1.527, "Si91": 2.31, "Si96": 2.333, "Si75": 2.346}, "bond_angles_degrees": [93.6, 94.9, 95.3, 110.8, 121.6, 125.7]}]}, "near_atoms_in_HSE06_angstrom": {"start": {"H290": [0.24, -1.3, 1.01], "Si88": [-1.67, -0.26, -1.25], "Si91": [-0.51, -1.9, -0.11], "Si75": [-0.32, 1.07, -2.65], "O103": [1.96, 1.55, 1.5], "Si83": [1.12, 2.49, -1.46], "Si96": [-3.16, 0.72, 0.3], "Si92": [2.74, 1.67, 0.01], "O205": [-0.19, 1.16, 3.05], "O107": [-2.51, 0.96, 1.81], "Si275": [0.76, 2.26, 2.34], "O129": [-1.36, -1.19, 2.87], "Ge81": [1.04, -3.03, -1.44], "O100": [-0.22, 3.15, 1.38], "Si175": [-1.61, 0.4, 3.04], "O97": [-1.61, -3.01, 0.47], "Si89": [0.02, 3.96, -0.04], "Si67": [1.04, -0.3, -3.99], "Ge80": [-3.08, -1.63, -2.64], "O272": [0.55, -3.12, 2.93], "O99": [-4.35, -0.36, 0.57], "Si217": [-0.9, -2.62, 3.49], "O101": [2.54, -3.82, 1.26], "Si72": [-1.72, 2.44, -3.97], "Si94": [-2.71, -4.13, -0.02], "Si119": [2.07, -3.73, 2.79], "Ge73": [-0.36, -4.45, -2.78]}, "top, those over 0.1 Å from the start": {"H290": [0.0, 0.0, 0.0], "Si88": [-1.47, -0.24, -1.07], "Si91": [-0.54, -1.92, 0.06], "Ge81": [1.05, -2.96, -1.34], "O97": [-1.56, -3.19, 0.53], "Ge80": [-3.05, -1.48, -2.57], "Ge73": [-0.37, -4.38, -2.7]}, "end, those over 0.1 Å from the start": {"H290": [-0.26, 0.89, 0.22], "Si88": [-1.18, 0.11, -0.7], "Si91": [-0.49, -1.98, 0.02], "O107": [-2.66, 1.01, 1.96], "O97": [-1.71, -3.03, 0.4], "Ge80": [-2.9, -1.47, -2.47], "Si94": [-2.8, -4.17, -0.06]}}, "run_times": ["r²SCAN relaxation in our DFT code (289 atoms): 197 s on 16 vCPUs (AMD EPYC).", "r²SCAN single point with a search for lower states in our DFT code (289 atoms): 242 s on 32 vCPUs (AMD EPYC).", "sketches of the reaction's routes from a model of springs: 3 s on 2 vCPUs (AMD EPYC).", "searches for saddles and their ends with a learned potential, and not DFT (289 atoms): 36 s on one shared H100.", "r²SCAN single point in our DFT code, 4 runs (289 atoms): 191 to 397 s each on 32 vCPUs (AMD EPYC, Intel Xeon).", "r²SCAN relaxation of a reaction's end in our DFT code, 6 runs (289 atoms): 198 to 1,366 s each on 32 vCPUs (AMD EPYC, AMD EPYC 9755, Intel Xeon).", "r²SCAN relaxation of a reaction's end in our DFT code, 2 runs (289 atoms): 22 to 31 s each on one H100.", "r²SCAN elastic band in our DFT code (289 atoms): 6,655 s on 32 vCPUs (AMD EPYC 9755).", "r²SCAN single point with a search for lower states in our DFT code, 3 runs (289 atoms): 22 to 38 s each on one H100.", "HSE06 relaxation in our DFT code (289 atoms): 642 s on 32 vCPUs (AMD EPYC).", "HSE06 single point with a search for lower states in our DFT code (289 atoms): 87 s on one H200.", "HSE06 relaxation of a reaction's end in our DFT code, 2 runs (289 atoms): 40 to 91 s each on one H100.", "HSE06 elastic band in our DFT code (289 atoms): 367 s on one H100.", "HSE06 single point with a search for lower states in our DFT code, 3 runs (289 atoms): 71 to 108 s each on one H100.", "HISS single point with a search for lower states in our DFT code, 4 runs (289 atoms): 90 to 128 s each on one H100.", "r²SCAN displacements of hydrogen in our DFT code, 3 runs (289 atoms): 497 to 1,608 s each on 32 vCPUs (AMD EPYC, Intel Xeon)."]}